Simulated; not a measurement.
{"formula": "CaB4O7", "space_group": "P2_1/c", "property": "formation and cohesive energy", "units": {"formation energy": "eV per atom", "cohesive energy": "eV per atom"}, "notes": ["These energies are for 0 K, without zero-point motion, and without spin–orbit coupling unless their method names it.", "The starting structure is a measured one from the Crystallography Open Database, with 96 atoms in the primitive cell.", "A method without structure_from relaxed the crystal itself. Its time sums all of its runs on this crystal, with any search of magnetic orders. A method with structure_from starts from that ground state, whose runs its time leaves out, and so does one with relaxed_again_from, which then relaxes the crystal by its own method. Runs on elements and free atoms, which many crystals share, are mostly left out too. Machines differ, so like runs' times can differ severalfold. K-points are counted before symmetry."], "calculated": {"learned potentials": [{"method": "MACE-MPA-0 (a learned potential that was trained on PBE), at its own relaxed structure and not DFT's", "program": "UPET 0.3.1; MACE 0.3.16; ASE 3.30", "values": {"formation energy": -2.575}, "vCPU_hours": 1.5, "longest_run": "The learned potentials MACE-MPA-0, PET-MAD, PET-OMat and PET-OMATPES, relaxation in each (96 atoms): 4.2 min on 4 vCPUs (AMD EPYC)", "time_is_shared_with": ["PET-MAD", "PET-OMATPES", "PET-OMat"]}, {"method": "PET-MAD (a learned potential that was trained on r²SCAN), at its own relaxed structure and not DFT's", "program": "UPET 0.3.1; MACE 0.3.16; ASE 3.30", "values": {"formation energy": -2.812}, "vCPU_hours": 1.5, "longest_run": "The learned potentials MACE-MPA-0, PET-MAD, PET-OMat and PET-OMATPES, relaxation in each (96 atoms): 4.2 min on 4 vCPUs (AMD EPYC)", "time_is_shared_with": ["PET-OMATPES", "PET-OMat", "MACE-MPA-0"]}, {"method": "PET-OMat (a learned potential that was trained on PBE), at its own relaxed structure and not DFT's", "program": "UPET 0.3.1; MACE 0.3.16; ASE 3.30", "values": {"formation energy": -2.614}, "vCPU_hours": 1.5, "longest_run": "The learned potentials MACE-MPA-0, PET-MAD, PET-OMat and PET-OMATPES, relaxation in each (96 atoms): 4.2 min on 4 vCPUs (AMD EPYC)", "time_is_shared_with": ["PET-MAD", "PET-OMATPES", "MACE-MPA-0"]}, {"method": "PET-OMATPES (a learned potential that was trained on r²SCAN), at its own relaxed structure and not DFT's", "program": "UPET 0.3.1; MACE 0.3.16; ASE 3.30", "values": {"formation energy": -2.786}, "vCPU_hours": 1.5, "longest_run": "The learned potentials MACE-MPA-0, PET-MAD, PET-OMat and PET-OMATPES, relaxation in each (96 atoms): 4.2 min on 4 vCPUs (AMD EPYC)", "time_is_shared_with": ["PET-MAD", "PET-OMat", "MACE-MPA-0"]}], "the local density approximation": [{"method": "LDA", "program": "our DFT code", "notes": ["Its PAW files were made for PBE, and in tests two programs' LDA formation energies typically differed by 0.01 eV per atom, and by 0.02 in oxides."], "values": {"formation energy": -2.94}, "vCPU_hours": 1.6, "longest_run": "Our DFT code, LDA relaxation (96 atoms, 12 k-points, 7 steps): 2.5 min on 16 vCPUs (Intel Xeon)"}], "GGAs": [{"method": "BLYP", "program": "our DFT code", "values": {"formation energy": -2.721}, "vCPU_hours": 0.84, "longest_run": "Our DFT code, BLYP single point with band energies (96 atoms, 12 k-points, bands at 49 k-points): 66 s on 16 vCPUs (Intel Xeon)"}, {"method": "PBE", "program": "VASP 6.6.1", "values": {"formation energy": -2.606}}, {"method": "PBE", "program": "our DFT code", "values": {"formation energy": -2.606}, "vCPU_hours": 0.75, "longest_run": "Our DFT code, PBE single point with band energies (96 atoms, 12 k-points, bands at 55 k-points): 46 s on 16 vCPUs (AMD EPYC)"}, {"method": "PBEsol", "program": "our DFT code", "values": {"formation energy": -2.686}, "vCPU_hours": 0.75, "longest_run": "Our DFT code, PBEsol single point with band energies (96 atoms, 12 k-points, bands at 55 k-points): 43 s on 16 vCPUs (AMD EPYC)"}, {"method": "PBEsol", "program": "VASP 6.6.1", "values": {"formation energy": -2.687}}, {"method": "revPBE", "program": "our DFT code", "values": {"formation energy": -2.474}, "vCPU_hours": 1.2, "longest_run": "Our DFT code, revPBE single point with band energies (96 atoms, 12 k-points, bands at 49 k-points): 1.9 min on 16 vCPUs (Intel Xeon)"}, {"method": "RPBE", "program": "our DFT code", "values": {"formation energy": -2.465}, "vCPU_hours": 1.1, "longest_run": "Our DFT code, RPBE single point with band energies (96 atoms, 12 k-points, bands at 39 k-points): 1.8 min on 16 vCPUs (Intel Xeon)"}], "GGAs with dispersion forces": [{"method": "BEEF-vdW", "program": "VASP 6.6.1", "values": {"formation energy": -2.602}}, {"method": "optB86b-vdW", "program": "VASP 6.6.1", "values": {"formation energy": -2.745}}, {"method": "optB88-vdW", "program": "VASP 6.6.1", "values": {"formation energy": -2.821}}, {"method": "PBE+D3", "program": "our DFT code", "values": {"formation energy": -2.642}, "vCPU_hours": 0.97, "longest_run": "Our DFT code, PBE+D3 single point with band energies (96 atoms, 12 k-points, bands at 55 k-points): 95 s on 16 vCPUs (Intel Xeon)"}, {"method": "rev-vdW-DF2", "program": "VASP 6.6.1", "values": {"formation energy": -2.739}}, {"method": "revPBE+D3", "program": "our DFT code", "values": {"formation energy": -2.542}, "vCPU_hours": 2.3, "longest_run": "Our DFT code, revPBE+D3 single point with band energies (96 atoms, 12 k-points, bands at 55 k-points): 6.9 min on 16 vCPUs (Intel Xeon)"}, {"method": "rVV10", "program": "VASP 6.6.1", "values": {"formation energy": -2.733}}, {"method": "vdW-DF-cx", "program": "VASP 6.6.1", "values": {"formation energy": -2.697}}, {"method": "vdW-DF2", "program": "VASP 6.6.1", "values": {"formation energy": -2.824}}, {"method": "vdW-DF3-opt2", "program": "VASP 6.6.1", "values": {"formation energy": -2.77}}, {"method": "BEEF-vdW, with its ensemble's spread", "program": "VASP 6.6.1", "relaxed_again_from": "r²SCAN", "uncertainty_of_the_calculation": {"formation energy": 0.24}, "values": {"formation energy": -2.602}}], "meta-GGAs": [{"method": "LAK", "program": "VASP 6.6.1", "values": {"formation energy": -2.769}}, {"method": "MS2", "program": "VASP 6.6.1", "values": {"formation energy": -2.669}}, {"method": "revTPSS", "program": "VASP 6.6.1", "notes": ["In our tests this functional took one or more elements, which it isn't run on, to energies that seem too low by over 0.1 eV per atom. A compound could do the same."], "values": {"formation energy": -2.61}}, {"method": "r²SCAN", "program": "our DFT code", "values": {"formation energy": -2.802, "cohesive energy": 6.7}, "vCPU_hours": 0.69, "longest_run": "Our DFT code, r²SCAN single point with band energies (96 atoms, 12 k-points, bands at 55 k-points): 53 s on 16 vCPUs (AMD EPYC)"}, {"method": "r²SCAN", "program": "VASP 6.6.1", "values": {"formation energy": -2.794, "cohesive energy": 6.66}}, {"method": "r²SCAN", "program": "ABINIT 10.8.3", "notes": ["With this program's PAW files, the formation energies of some oxides, nitrides and fluorides lay 0.04 to 0.07 eV per atom from another program's in tests."], "values": {"formation energy": -2.794}}, {"method": "r²SCAN+D3", "program": "our DFT code", "values": {"formation energy": -2.822}, "vCPU_hours": 1.0, "longest_run": "Our DFT code, r²SCAN+D3 single point with band energies (96 atoms, 12 k-points, bands at 55 k-points): 61 s on 16 vCPUs (AMD EPYC)"}, {"method": "r²SCAN+D4", "program": "our DFT code", "values": {"formation energy": -2.828}, "vCPU_hours": 0.95, "longest_run": "Our DFT code, r²SCAN+D4 single point with band energies (96 atoms, 12 k-points, bands at 55 k-points): 95 s on 16 vCPUs (AMD EPYC)"}, {"method": "r²SCAN+rVV10", "program": "our DFT code", "values": {"formation energy": -2.839, "cohesive energy": 6.79}, "vCPU_hours": 1.3, "longest_run": "Our DFT code, r²SCAN+rVV10 single point with band energies (96 atoms, 12 k-points, bands at 55 k-points): 2.0 min on 16 vCPUs (AMD EPYC)"}, {"method": "SCAN", "program": "VASP 6.6.1", "values": {"formation energy": -2.83}}], "hybrid functionals": [{"method": "B3LYP", "program": "our DFT code", "values": {"formation energy": -2.849}, "vCPU_hours": 2.9, "longest_run": "Our DFT code, B3LYP relaxation (96 atoms, 4 k-points, 7 steps): 2.8 min on 32 vCPUs (Intel Xeon)"}, {"method": "HSE06", "program": "our DFT code", "values": {"formation energy": -2.721}, "vCPU_hours": 2.5, "longest_run": "Our DFT code, HSE06 relaxation (96 atoms, 4 k-points, 6 steps): 2.3 min on 32 vCPUs (Intel Xeon)"}, {"method": "HSE06", "program": "VASP 6.6.1", "values": {"formation energy": -2.724}}, {"method": "HSE06+D3", "program": "our DFT code", "values": {"formation energy": -2.756}, "vCPU_hours": 3.4, "longest_run": "Our DFT code, HSE06+D3 relaxation (96 atoms, 4 k-points, 6 steps): 2.5 min on 32 vCPUs (Intel Xeon)"}, {"method": "HSEsol", "program": "our DFT code", "values": {"formation energy": -2.797}, "vCPU_hours": 11, "longest_run": "Our DFT code, HSEsol relaxation (96 atoms, 4 k-points, 7 steps): 15 min on 32 vCPUs (Intel Xeon)"}, {"method": "PBE0", "program": "our DFT code", "values": {"formation energy": -2.724}, "vCPU_hours": 2.7, "longest_run": "Our DFT code, PBE0 relaxation (96 atoms, 4 k-points, 6 steps): 2.5 min on 32 vCPUs (Intel Xeon)"}, {"method": "r²SCAN0", "program": "our DFT code", "values": {"formation energy": -2.859}, "vCPU_hours": 2.5, "longest_run": "Our DFT code, r²SCAN0 relaxation (96 atoms, 4 k-points, 6 steps): 1.8 min on 32 vCPUs (Intel Xeon)"}, {"method": "r²SCANh", "program": "our DFT code", "values": {"formation energy": -2.826}, "vCPU_hours": 2.3, "longest_run": "Our DFT code, r²SCANh relaxation (96 atoms, 4 k-points, 5 steps): 83 s on 32 vCPUs (Intel Xeon)"}]}, "without_a_value": [{"methods": ["AM05 in VASP"], "why": "It ran, and gave no value of this that we count. Its report says: Elemental O couldn't be calculated in AM05, so there is no formation energy."}, {"methods": ["r²SCAN-L in VASP"], "why": "Our set-up doesn't run it."}, {"methods": ["OFR2 in VASP"], "why": "Our set-up doesn't run it."}, {"methods": ["AFQMC on cohesion, on r²SCAN in our DFT code"], "why": "Our set-up doesn't run it: Its cell has over 96 electrons to be walked, which is too many for the memory that a run is given here, in the larger basis that a cohesive energy needs."}, {"methods": ["diffusion Monte Carlo on cohesion, on r²SCAN in our DFT code"], "why": "Our set-up doesn't run it: The orbitals of this crystal for diffusion Monte Carlo could need more than the 108 GiB of memory that it is given here."}, {"methods": ["the RPA on formation and cohesion, on r²SCAN in our DFT code"], "why": "Our set-up doesn't run it: For the cell of this crystal, with 96 atoms in 949 Å³, one of the RPA's runs could outlast the 20 hours on 32 vCPUs that a run is given here. The time also goes by a cell's electrons and its symmetry."}]}